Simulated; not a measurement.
{"formula": "GeTe2", "space_group": "I-42d", "property": "piezoelectric response", "method": {"name": "r²SCAN+rVV10, from the Berry phases and stresses of strained cells, the Born charges and the vibrations at Γ, at 0 K, with the response to a field in r²SCAN", "program": "dft", "known_error": "In our tests of r²SCAN on three crystals like wurtzite, d₃₃ was 2 to 20% from the measured one, and a soft crystal's coefficients, or those whose electrons' and atoms' parts largely cancel, can be much further off."}, "notes": ["The coefficients are the independent ones of one domain, in Voigt's notation, with x along a and y in the plane of a and b. e is for a held strain, and d for a free crystal.", "The values leave out spin–orbit coupling.", "The remaining notes are on the crystal's structure and ground state.", "With spin–orbit coupling a gap in r²SCAN+rVV10 is usually too narrow, so it needn't be nearer the real one than the gap without."], "caution": "Some of these results are doubtful; see the notes after them.", "values": {"largest_longitudinal_e_C_per_m2": 0.03, "largest_longitudinal_d_pC_per_N": 0.6, "largest_shear_d_pC_per_N": 11.2, "size_of_hydrostatic_d_pC_per_N": 0.0, "largest_longitudinal_g_mV_m_per_N": 4.3, "largest_thickness_coupling_k2_percent": 0.1, "largest_shear_thickness_coupling_k2_percent": 0.4, "largest_clamped_film_e31f_C_per_m2": 0.15, "largest_harvesting_figure_GPa": 0.2, "e_C_per_m2": {"e14": -0.09, "e36": 0.1}, "d_pC_per_N": {"d14": -4.1, "d36": 11.2}, "elastic_constants_GPa": {"C11": 32.6, "C12": 0.6, "C13": 22.0, "C33": 33.8, "C44": 22.7, "C66": 9.2}}, "structure": {"cell": {"a": 6.147, "c": 10.747}, "sites": [["Ge", "4a", 0, 0, 0], ["Te", "8d", 0.2611, 0.25, 0.125]], "relaxed_in": "r²SCAN+rVV10", "starting_structure": "a calculated one from the Alexandria database"}, "ground_state": {"method": "r²SCAN+rVV10", "program": "dft", "energy_above_hull_meV_per_atom": 25, "magnetic_order": "none"}, "notes_on_the_results": {"notes": ["The longitudinal e is largest in size along (x, y, z) = (0.58, 0.58, 0.58), at −0.03 C/m². Of that, −0.25 comes from the electrons with the atoms held, and +0.22 from the atoms' shifts, to which the vibration at 200 cm⁻¹ (59% Ge and 41% Te, by kinetic energy) gives +0.21.", "A plate's most nearly longitudinal thickness vibration has a coupling k² of up to 0.1%, with the plate's normal along (x, y, z) = (0.70, 0.70, 0.14). Along it, the static permittivity with the cell held is 15.3, and the stiffness against stretching is 28 GPa. A shear thickness vibration's k² is up to 0.4%, with the normal along (x, y, z) = (0.58, 0.58, 0.57). Its motion is along (x, y, z) = (−0.51, −0.51, 0.69), with an e of 0.05 C/m² in size and a stiffness at zero field of 4.6 GPa. The static permittivity along that normal is 14.9.", "In a film that its substrate holds in the plane, the transverse coefficient e₃₁,f, which is the charge on its faces for a stretch in the plane, is up to 0.15 C/m² in size, with the film's normal along (x, y, z) = (0.43, 0.43, 0.80). With that normal, e₃₁,f is +0.15 C/m² for a stretch along (x, y, z) = (−0.56, −0.56, 0.61), against −0.03 for one across that. Of the +0.15, −0.20 comes from the electrons with the atoms held, and +0.35 from the atoms' shifts, to which the vibration at 200 cm⁻¹ (59% Ge and 41% Te, by kinetic energy) gives +0.55. The harvesting figure e₃₁,f²/ε is up to 0.2 GPa, with the normal along (x, y, z) = (0.43, 0.43, 0.80), where the film's relative permittivity is 14.6.", "In size, the largest longitudinal d is 0.6 pC/N, along (x, y, z) = (0.58, 0.58, 0.58). The largest voltage coefficient g of a plate with electrodes on its faces, which is d over the free crystal's permittivity, both along its normal, is 4.3 mV m/N, along (x, y, z) = (0.57, 0.57, 0.59). The largest shear coefficient of any cut is 11.2 pC/N in size, with the field along c, and the shear in the plane normal to the field. The crystal isn't polar, so an equal pressure on all sides gives no polarisation.", "The electrons' and the atoms' parts largely cancel, so e and the figures that follow from it are rough.", "The remaining notes are on the crystal's structure and ground state.", "In r²SCAN+rVV10, a gap as narrow as this crystal's is often half the real one, or less."]}, "run_times": {"this_property": ["r²SCAN+rVV10 finite-difference Γ-point phonons with their ground state (6 atoms, 5×5×5 k-mesh): 19 s on 16 vCPUs (AMD EPYC).", "r²SCAN DFPT permittivity and Born charges with their ground state (6 atoms, 5×5×5 k-mesh, further k-points of its own for the field's response): 25 s on 16 vCPUs (AMD EPYC).", "r²SCAN+rVV10 single point with Berry-phase polarisation, 5 runs (6 atoms, 6×6×6 k-mesh): 44 to 82 s each on 4 vCPUs (AMD EPYC), summing to 4.7 min.", "Together these used 30 vCPU-minutes."]}}